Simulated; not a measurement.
{"formula": "La2Ni2O5", "space_group": "C2/c", "property": "a calculation that gave no result", "of": {"calculation": "a slab", "settings": {"faces": 3, "most_electrons": 3000, "hybrid_electrons": 1650, "states": true, "thickness": 12, "hybrid": true}, "face": "(1 1 0)", "cut": "1 of 2"}, "method": {"name": "a slab, for the crystal as relaxed in r²SCAN+U (U = 2.4 eV on Ni)", "program": "dft"}, "notes": ["The remaining notes are on the crystal's structure and ground state.", "In our tests on oxides of divalent Mn or Ni, the gap in r²SCAN with a U was mostly too narrow, by up to 1.8 eV.", "r²SCAN+U can choose the wrong magnetic order, or give one to a crystal that really has none."], "caution": "The crystal's structure or ground state is in some doubt; see the notes after the results.", "structure": {"cell": {"a": 7.837, "b": 7.804, "c": 7.514, "beta": 94.45}, "sites": [["La", "8f", 0.2483, 0.2381, 0.2492], ["Ni", "4a", 0, 0, 0], ["Ni", "4b", 0, 0.5, 0], ["O", "4e", 0, 0.5563, 0.25], ["O", "8f", 0.0315, 0.2329, 0.456], ["O", "8f", 0.2317, 0.0363, 0.9753]], "relaxed_in": "r²SCAN+U (U = 2.4 eV on Ni)", "starting_structure": "a calculated one from the Materials Project"}, "ground_state": {"method": "r²SCAN+U", "program": "dft", "energy_above_hull_meV_per_atom": 91, "magnetic_order": "antiferromagnetic"}, "notes_on_the_results": {"notes": ["The slab of (1 1 0) gave no values. A run needed more time or memory than it was given.", "The remaining notes are on the crystal's structure and ground state.", "Another structure of this formula, one from the Materials Project in space group Ima2, lies 15 meV per atom below the crystal."]}, "run_times": {"this_calculation": ["The learned potential PET-OMat, first guess at the structure, which DFT may not use (18 atoms): 10 s on 4 vCPUs (AMD EPYC).", "The learned potential PET-OMat, screening and relaxations of candidate slabs, 4 runs (at most 96 atoms): from 86 s (1 face) to 6.1 min (14 faces) on 16 vCPUs (AMD EPYC), summing to 14 min.", "r²SCAN+U single point, 4 runs (108 atoms, spin-polarised, cell with vacuum): from 9.1 min (6 k-points) to 3.2 h (9 k-points) on 32 vCPUs, summing to 4.2 h.", "r²SCAN+U single point, 10 runs (spin-polarised): from 28 s (18 atoms, 54 k-points) to 14 min (72 atoms, 8 k-points, cell with vacuum) on 16 vCPUs (AMD EPYC), summing to 61 min.", "r²SCAN+U relaxation in a fixed cell, with its SCF unconverged, 3 runs (72 atoms, spin-polarised, cell with vacuum): from 10 min (4 k-points) to 26 min (6 k-points) on 16 vCPUs (AMD EPYC), summing to 51 min.", "r²SCAN+U relaxation in a fixed cell, 3 runs (6 k-points, spin-polarised, cell with vacuum): from 41 min (108 atoms, 5 steps) to 99 min (72 atoms, 9 steps) on 32 vCPUs (AMD EPYC), summing to 3.4 h.", "r²SCAN+U relaxation in a fixed cell, 4 runs (spin-polarised): from 2.7 min (18 atoms, 54 k-points, 5 steps) to 4.5 h (108 atoms, 6 k-points, cell with vacuum, 9 steps) on 16 vCPUs (AMD EPYC), summing to 5.4 h.", "r²SCAN+U single point with band energies, 2 runs (108 atoms, spin-polarised, cell with vacuum): 39 min (6 k-points, bands at 17 k-points) and 51 min (8 k-points, bands at 22 k-points) on 32 vCPUs (Intel Xeon).", "r²SCAN+U single point with band energies (18 atoms, 32 k-points, bands at 1 k-point, spin-polarised): 45 s on 4 vCPUs (AMD EPYC).", "HSE06 single point (18 atoms, 32 k-points, spin-polarised): 5.6 min on 16 vCPUs (AMD EPYC).", "HSE06 single point, 2 runs (72 atoms, spin-polarised, cell with vacuum): 3.5 h (4 k-points) and 8.2 h (6 k-points) on 32 vCPUs (AMD EPYC).", "r²SCAN+U single point, with its SCF unconverged, 3 runs (spin-polarised, cell with vacuum): from 45 min (108 atoms, 9 k-points) to 2.2 h (54 atoms, 80 k-points) on 32 vCPUs (AMD EPYC), summing to 4.0 h.", "r²SCAN+U single point, out of memory (54 atoms, 80 k-points, spin-polarised, cell with vacuum): 9 s on 32 vCPUs (AMD EPYC).", "r²SCAN+U relaxation in a fixed cell, unfinished (72 atoms, 4 k-points, spin-polarised, cell with vacuum): 5.0 h on 32 vCPUs (AMD EPYC).", "Together these used 1078 vCPU-hours."]}}